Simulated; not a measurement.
{"formula": "Mn2O3F", "space_group": "C2", "property": "plasma frequency and Fermi velocity", "method": {"name": "r²SCAN+U (U = 1.7 eV on Mn)", "program": "The DFT code and BoltzTraP2 26.3.1", "known_error": "In our tests on 28 metals, its plasma frequencies missed the measured ones by 13% in the median and were mostly too high, most of all in the magnets Fe and FeSn, at 1.7 and 2.6 times the measured."}, "notes": ["BoltzTraP2 interpolated the bands from 846 irreducible k-points. The sums over the Fermi surface are at 300 K, without spin–orbit coupling. The plasma frequency is Drude's, unscreened. All electrons are taken to have one mean free path λ, which isn't calculated. Correlations that make electrons heavier are left out.", "These figures depend on the U, and this method can leave a real Mott insulator metallic.", "These are the figures of the magnetic order that is given, and can change much with that order.", "The remaining notes are on the crystal's structure and ground state.", "r²SCAN+U can choose the wrong magnetic order, or give one to a crystal that really has none."], "caution": "Some of these results are doubtful; see the notes after them.", "values": {"plasma_frequency_eV": 0.79, "rms_fermi_velocity_1e5_m_per_s": 1.73, "resistivity_times_mean_free_path_1e-16_ohm_m2": 157, "lowest_plasma_frequency_eV": 0.61, "highest_plasma_frequency_eV": 0.98, "resistivity_times_mean_free_path_along_best_axis_1e-16_ohm_m2": 93.7, "resistivity_times_mean_free_path_along_worst_axis_1e-16_ohm_m2": 265, "spin_polarisation_of_current_percent": 100}, "structure": {"cell": {"a": 8.579, "b": 6.502, "c": 6.908, "beta": 110.7}, "sites": [["Mn", "2a", 0, 0, 0], ["Mn", "2b", 0, 0.9911, 0.5], ["Mn", "4c", 0.1658, 0.4709, 0.1653], ["Mn", "4c", 0.1675, 0.4506, 0.6658], ["O", "2a", 0, 0.2848, 0], ["O", "4c", 0.0634, 0.4551, 0.3715], ["O", "4c", 0.0997, 0.9765, 0.2958], ["O", "4c", 0.1751, 0.1648, 0.6718], ["O", "4c", 0.2316, 0.98, 0.0415], ["F", "2a", 0, 0.7, 0], ["F", "4c", 0.1553, 0.7556, 0.6548]], "relaxed_in": "r²SCAN+U (U = 1.7 eV on Mn)", "starting_structure": "a calculated one from the Materials Project"}, "ground_state": {"method": "r²SCAN+U", "program": "dft", "energy_above_hull_meV_per_atom": 42, "magnetic_order": "ferromagnetic", "kind_of_order_is_decided_in_this_method": false}, "notes_on_the_results": {"notes": ["The plasma frequency is 0.98 eV along b, 0.74 at 14° from c and 0.61 at 14° from the normal to the bc plane, with a root mean square of 0.79.", "The resistivity times λ is 93.7 × 10⁻¹⁶ Ω m² along b, 212 at 5° from the normal to the ab plane and 265 at 5° from a, with a harmonic mean of 157.", "The mean plasma frequency is 0.79 eV for the majority spin and 0.00 eV for the minority spin, which add in squares. In these sums the two spins have 0.08 and 0.00 states per eV and atom. With one relaxation time, the current's spin polarisation is 100%, in favour of the majority spin.", "In this method it has few carriers, whose number rests on a slight overlap of the bands, so these figures are only rough.", "The remaining notes are on the crystal's structure and ground state.", "Another structure of this formula, one from the Materials Project in space group Amm2, lies 8 meV per atom below the crystal.", "The gap depends on the magnetic order: on the k-points of the final runs in r²SCAN+U, an order with opposed spins at +9.5 meV per Mn has a gap of about 0.5 eV, where the given order has none.", "The crystal comes out as a metal with its U, which suits insulators: a U favours moments, and an order of charges or orbitals that would open a gap can be missed."]}, "run_times": {"this_property": ["r²SCAN+U single point with band energies, 6 runs (18 atoms, 486 k-points, spin-polarised): from 1.8 min (bands at 320 k-points) to 4.4 min (bands at 423 k-points) on 16 vCPUs (Intel Xeon), summing to 17 min.", "BoltzTraP2, band interpolation and Boltzmann transport, 3 runs (18 atoms, 3 bands): from 2 s (124 irreducible k-points) to 5 s (846 irreducible k-points) on 4 vCPUs (AMD EPYC), summing to 10 s.", "Together these used 4.7 vCPU-hours."]}}